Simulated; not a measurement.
{"formula": "Mg3ZnO4", "space_group": "Pm-3m", "property": "point defect", "of": {"defect": "interstitial H"}, "method": {"name": "DD-RSH-CAM supercell at one k-point, with the atoms held where r²SCAN left them after a search in PBEsol, and corrected for its size", "program": "VASP 6.6.1, with our DFT code for the band gap and the permittivities, and pydefect 0.10.1 for the correction", "known_error": "This sort of defect wasn't checked systematically, but donors' levels deeper than 0.1 eV were 0.4 eV from measured ones on average, and anion vacancies' 0.2 eV."}, "notes": ["Charges from +1 to −1 were calculated, in a supercell of 96 atoms whose images lie 10.3 Å apart. There, at one mean-value k-point, away from Γ, VASP relaxed twelve defect structures with PBEsol, and then, with r²SCAN, the best at each charge that the defect held. A relaxation stops, often at its first step in the second functional, once it is predicted to gain under 4 meV more in the first or 8 meV in the second, and that gain is counted. One that runs out of steps may have up to 50 meV left. The size correction (after Kumagai and Oba) uses a static permittivity of 12.3.", "VASP then ran DD-RSH-CAM on four of the defect's structures and on the perfect cell, with the atoms held. Those are the states that were stable in r²SCAN or might become so, and the hybrid hasn't tested any other charge. The valence-band top is the perfect cell's highest level, moved by r²SCAN's step from its k-point to the true top, and the gap of 6.2 eV is DD-RSH-CAM's by our DFT code. DD-RSH-CAM's share of exact exchange falls from 100% at short range to 29% at long range, which is the inverse of the crystal's electronic permittivity, and is half way between at 0.3 Å.", "Only its likeliest places were calculated, so a lower one may have been missed. Only the nearest neighbours are listed, so longer bonds may be left out.", "In our tests on nine oxides of Zn, Cd or main-group metals, DD-RSH-CAM's gap was always wider than the measured one, by 0.7 eV on average. So this gap may be too wide, and levels may lie nearer one edge or both than is given.", "The remaining notes are on the crystal's structure and ground state.", "The gap in r²SCAN is typically 20 to 30% too narrow, by our tests."], "caution": "Some of these results are doubtful; see the notes after them.", "structure": {"cell": {"a": 4.223}, "sites": [["Mg", "3c", 0, 0.5, 0.5], ["Zn", "1a", 0, 0, 0], ["O", "1b", 0.5, 0.5, 0.5], ["O", "3d", 0.5, 0, 0]], "relaxed_in": "r²SCAN", "starting_structure": "a calculated one from the Materials Project"}, "values": {"host_band_gap_eV": 6.17, "stable_charges": [1, -1], "transition_levels": [{"charges": "+1/-1", "above_valence_band_eV": 5.17, "below_conduction_band_eV": 1.0}]}, "ground_state": {"method": "r²SCAN", "program": "our DFT code", "energy_above_hull_meV_per_atom": 22, "magnetic_order": "none"}, "notes_on_the_results": {"notes": ["As the Fermi level rises through the gap, the defect's charge goes from +1 to −1. (+1/−1) lies 5.17 eV above the valence-band top and 1.00 eV below the conduction-band bottom. It takes more than one electron at once (negative U), and there the charge 0 lies 0.79 eV higher.", "Counting from the valence-band top, the study from r²SCAN's energies, in HSE06's gap of 4.2 eV, has (+1/0) at 3.65 eV; (0/−1) at 3.77 eV. That puts (+1/0) 0.56 eV and (0/−1) 0.44 eV below HSE06's conduction-band bottom. That study's energy at a charge of 0 isn't plain r²SCAN's, whose self-interaction tends to spread a carrier. The trapped electron's energy is taken from its orbital, as calculated in the same structure without that carrier. Not all of that study's levels are settled.", "At a charge of +1, it has 1 O at 0.97 Å. At a charge of −1, it has 1 Zn at 1.52 Å and 3 Mg at 1.90 to 1.93 Å.", "With self-interaction taken out, the study in r²SCAN traps an electron 0.56 eV from the conduction-band bottom, at a charge of 0. Methods can differ by half an eV or more on such a carrier, even on one structure."]}, "run_times": {"this_property": ["Our DFT code, r²SCAN DFPT permittivity and Born charges with their ground state (8 atoms, 128 k-points, further k-points of its own for the field's response): 9 s on 4 vCPUs (AMD EPYC).", "Our DFT code, RPA@r²SCAN dielectric matrix at one q-point with its ground state (8 atoms, 2×2×2 k-mesh, 676 empty bands, 150 eV screening cutoff): 5 s on 4 vCPUs (AMD EPYC).", "Our DFT code, DD-RSH-CAM single point (8 atoms, 5×5×5 k-mesh): 5 s on 16 vCPUs (AMD EPYC).", "Our DFT code, DD-RSH-CAM's screened stand-in single point with band energies (8 atoms, 5×5×5 k-mesh, bands at 1 k-point): 15 s on 16 vCPUs (AMD EPYC).", "Our DFT code, r²SCAN single point (8 atoms, 128 k-points): 4 s on 4 vCPUs (AMD EPYC).", "Our DFT code, HSE06 single point with band energies (8 atoms, 5×5×5 k-mesh, bands at 1 k-point): 11 s on 16 vCPUs (AMD EPYC).", "Our DFT code, r²SCAN single point with band energies (8 atoms, 256 k-points, bands at 4 k-points): 3 s on 4 vCPUs (Intel Xeon 6975P-C).", "Our DFT code, r²SCAN DFPT Γ-point phonons, permittivity and Born charges with their ground state (8 atoms, 128 k-points, further k-points of its own for the field's response): 25 s on 4 vCPUs (Intel Xeon 6975P-C).", "pydefect, finite-size charge corrections, 18 runs: 2 s each on 4 vCPUs, summing to 36 s.", "Its runs, timed or not, include those on the perfect crystal, and the semilocal search for the defect's structures."]}}